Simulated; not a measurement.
{"formula": "Cd2B2O5", "space_group": "P-1", "property": "point defect", "of": {"defect": "Si on B's site", "site": ["B", "2i", 0.3284, 0.3274, 0.656]}, "method": {"name": "DD-RSH-CAM supercell at one k-point, with the atoms held where r²SCAN left them after a search in PBEsol, and corrected for its size", "program": "VASP 6.6.1, with our DFT code for the band gap and the permittivities, and pydefect 0.10.1 for the correction", "known_error": "Seventeen donors' levels were 0.19 eV from measured ones on average, but the six deeper than 0.1 eV were 0.4 off and the worst 1.7."}, "notes": ["Only the nearest neighbours are listed, so longer bonds may be left out.", "In our tests on nine oxides of Zn, Cd or main-group metals, DD-RSH-CAM's gap was always wider than the measured one, by 0.7 eV on average. So this gap may be too wide, and levels may lie nearer one edge or both than is given.", "The remaining notes are on the crystal's structure and ground state.", "The gap in r²SCAN is typically 20 to 30% too narrow, by our tests."], "values": {"host_band_gap_eV": 6.27, "stable_charges": [1, -1], "transition_levels": [{"charges": "+1/-1", "above_valence_band_eV": 5.6, "below_conduction_band_eV": 0.67}]}, "structure": {"cell": {"a": 3.45, "b": 6.372, "c": 9.965, "alpha": 105.72, "beta": 90.78, "gamma": 91.82}, "sites": [["Cd", "2i", 0.2257, 0.3473, 0.0924], ["Cd", "2i", 0.2495, 0.7764, 0.6255], ["B", "2i", 0.3227, 0.8745, 0.1813], ["B", "2i", 0.3284, 0.3274, 0.656], ["O", "2i", 0.2007, 0.0802, 0.1981], ["O", "2i", 0.2569, 0.2922, 0.5177], ["O", "2i", 0.2713, 0.705, 0.0645], ["O", "2i", 0.2737, 0.524, 0.7495], ["O", "2i", 0.4767, 0.1527, 0.6999]], "relaxed_in": "r²SCAN", "starting_structure": "a measured one from the Crystallography Open Database"}, "ground_state": {"method": "r²SCAN", "program": "our DFT code", "energy_above_hull_meV_per_atom": 0, "magnetic_order": "none"}, "notes_on_the_results": {"notes": ["Charges from +1 to −1 were calculated, in a supercell of 90 atoms whose images lie 9.5 Å apart. There, at one mean-value k-point, away from Γ, VASP relaxed ten defect structures with PBEsol, and then, with r²SCAN, the best at each charge that the defect held. A relaxation stops, often at its first step in the second functional, once it is predicted to gain under 4 meV more in the first or 8 meV in the second, and that gain is counted. One that runs out of steps may have up to 50 meV left. The size correction (after Kumagai and Oba) uses a static permittivity of 7.3 to 11.0 by axis. Of two sites it is on the one that is lowest at a charge of +1, by 0.16 eV in PBEsol. Its other charges were started only there, and on another site its levels may differ.", "VASP then ran DD-RSH-CAM on three of the defect's structures and on the perfect cell, with the atoms held. Those are the states that were stable in r²SCAN or might become so, and the hybrid hasn't tested any other charge. The valence-band top is the perfect cell's highest level, moved by r²SCAN's step from its k-point to the true top, and the gap of 6.3 eV is DD-RSH-CAM's by our DFT code. DD-RSH-CAM's share of exact exchange falls from 100% at short range to 31% at long range, which is the inverse of the crystal's electronic permittivity, and is half way between at 0.3 Å.", "As the Fermi level rises through the gap, the defect's charge goes from +1 to −1. (+1/−1) lies 5.60 eV above the valence-band top and 0.67 eV below the conduction-band bottom. It takes more than one electron at once (negative U), and there the charge 0 lies 0.59 eV higher by a hydrogen-like estimate.", "Counting from the valence-band top, the study from r²SCAN's energies, in HSE06's gap of 4.4 eV, has (+1/−1) at 3.97 eV. That puts (+1/−1) 0.39 eV below HSE06's conduction-band bottom.", "At a charge of +1, it has 4 O at 1.57 to 1.73 Å, where B had 3 O at 1.35 to 1.41 Å, and lies 0.5 Å off the site, and one O atom has moved 1.0 Å towards the defect's site. At a charge of −1, it has 3 O at 1.63 to 1.68 Å, where B had 3 O at 1.35 to 1.41 Å, and lies 0.6 Å off the site."]}, "run_times": {"this_property": ["Our DFT code, r²SCAN DFPT permittivity and Born charges with their ground state (18 atoms, 48 k-points, further k-points of its own for the field's response): 27 s on 16 vCPUs (AMD EPYC).", "Our DFT code, RPA@r²SCAN dielectric matrix at one q-point with its ground state (18 atoms, 4 k-points, 879 empty bands, 150 eV screening cutoff): 11 s on 16 vCPUs (AMD EPYC).", "Our DFT code, DD-RSH-CAM single point (18 atoms, 30 k-points): 2.3 min on 16 vCPUs (Intel Xeon).", "Our DFT code, DD-RSH-CAM's screened stand-in single point with band energies (18 atoms, 30 k-points, bands at 1 k-point): 57 s on 16 vCPUs (Intel Xeon).", "Our DFT code, r²SCAN single point (18 atoms, 48 k-points): 14 s on 4 vCPUs (Intel Xeon 6975P-C).", "Our DFT code, HSE06 single point with band energies (18 atoms, 30 k-points, bands at 1 k-point): 91 s on 16 vCPUs (Intel Xeon).", "Our DFT code, r²SCAN single point with band energies (18 atoms, 96 k-points, bands at 4 k-points): 32 s on 4 vCPUs (Intel Xeon 6975P-C).", "Our DFT code, r²SCAN DFPT Γ-point phonons, permittivity and Born charges with their ground state (18 atoms, 48 k-points, further k-points of its own for the field's response): 6 s on one H100 GPU.", "pydefect, finite-size charge corrections, 11 runs: 2 to 3 s each on 4 vCPUs (AMD EPYC), summing to 24 s.", "Its runs, timed or not, include those on the perfect crystal, and the semilocal search for the defect's structures."]}}